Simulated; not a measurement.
{"formula": "AgNO2", "space_group": "Imm2", "property": "Seebeck coefficient against doping and temperature", "of": {"carriers": "electrons"}, "method": {"name": "Boltzmann equation at a constant relaxation time, on HSE06's bands with spin–orbit coupling, as our own script fitted them to its levels and r²SCAN's", "program": "The DFT code and BoltzTraP2 26.3.1", "known_error": "In our only tests with gaps over 1 eV in r²SCAN, on three oxides and TiCoSb, whose gaps reach 2.2 eV, it fell short of all 14 measured coefficients, typically by a third."}, "notes": ["BoltzTraP2 interpolated the bands from 359 k-points that symmetry leaves distinct, and misses further points near the edges by about 1 meV.", "Each mass is that of one parabolic band with as many electrons and the same conductivity or Seebeck coefficient.", "While one sign of carrier conducts, the coefficient depends on how the relaxation time changes with energy, and not on its length. The second set of values has scattering in proportion to the density of states, which in doped crystals missed measurements by more, nearly always falling short, and sometimes had the wrong sign.", "Doping only moves the Fermi level in the static crystal's bands, which is crude at 10²¹ per cm³. Phonon drag and polarons are left out, and whether the crystal can be so doped or so heated isn't calculated.", "The remaining notes are on the crystal's structure and ground state.", "r²SCAN+rVV10 puts Cu's and Ag's filled d levels too high, so such a compound's gap is typically 0.8 to 1.5 eV too narrow, and can close."], "caution": "Some of these results are doubtful; see the notes after them.", "values": {"net_doping_per_cm3": [1e+18, 1e+19, 1e+20, 1e+21], "seebeck_coefficient_microvolt_per_K": {"300 K": [-648, -451, -258, -95], "600 K": [-735, -536, -340, -152], "900 K": [-777, -579, -381, -187]}, "seebeck_coefficient_with_scattering_by_density_of_states_microvolt_per_K": {"300 K": [-586, -388, -201, -74], "600 K": [-691, -493, -298, -127], "900 K": [-743, -544, -348, -161]}, "seebeck_coefficient_by_axis_microvolt_per_K": {"a": {"300 K": [-658, -460, -267, -102], "600 K": [-745, -547, -350, -161], "900 K": [-790, -592, -394, -200]}, "b": {"300 K": [-598, -400, -204, -32], "600 K": [-664, -466, -268, -79], "900 K": [-705, -506, -308, -116]}, "c": {"300 K": [-648, -450, -258, -94], "600 K": [-731, -533, -336, -146], "900 K": [-768, -570, -372, -176]}}, "conductivity_over_relaxation_time_1e18_per_ohm_m_s": {"300 K": [0.016, 0.16, 1.6, 15], "600 K": [0.015, 0.15, 1.5, 14], "900 K": [0.014, 0.14, 1.4, 13]}, "conductivity_over_relaxation_time_by_axis_1e18_per_ohm_m_s": {"a": {"300 K": [0.021, 0.21, 2.1, 21], "600 K": [0.021, 0.21, 2.1, 21], "900 K": [0.021, 0.2, 2.0, 20]}, "b": {"300 K": [0.0037, 0.037, 0.34, 1.6], "600 K": [0.0021, 0.021, 0.2, 1.2], "900 K": [0.0014, 0.014, 0.13, 0.95]}, "c": {"300 K": [0.024, 0.24, 2.3, 21], "600 K": [0.021, 0.21, 2.1, 20], "900 K": [0.019, 0.19, 1.9, 18]}}, "fermi_level_above_the_conduction_band_bottom_eV": {"300 K": [-0.13, -0.07, 0.0, 0.1], "600 K": [-0.32, -0.2, -0.07, 0.08], "900 K": [-0.52, -0.34, -0.16, 0.04]}, "conductivity_mass_in_electron_masses": {"300 K": [1.7, 1.7, 1.8, 1.9], "600 K": [1.9, 1.9, 1.9, 2.0], "900 K": [2.1, 2.1, 2.1, 2.2]}, "seebeck_mass_in_electron_masses": {"300 K": [3.3, 3.3, 3.4, 3.4], "600 K": [3.2, 3.2, 3.2, 3.1], "900 K": [3.0, 3.0, 3.0, 2.9]}, "highest_power_factor_over_relaxation_time_1e10_W_per_m_K2_s": {"300 K": 15, "600 K": 32, "900 K": 46}, "doping_at_that_power_factor_per_cm3": {"300 K": 5e+20, "600 K": 9e+20, "900 K": 1e+21}, "seebeck_coefficient_at_that_power_factor_microvolt_per_K": {"300 K": -139, "600 K": -164, "900 K": -187}, "gap_of_these_bands_eV": 2.65}, "structure": {"cell": {"a": 3.159, "b": 6.336, "c": 5.115}, "sites": [["Ag", "2a", 0, 0, 0], ["N", "2a", 0, 0, 0.4414], ["O", "4d", 0, 0.1662, 0.5738]], "relaxed_in": "r²SCAN+rVV10", "starting_structure": "a measured one from the Crystallography Open Database"}, "ground_state": {"method": "r²SCAN+rVV10", "program": "dft", "energy_above_hull_meV_per_atom": 103, "magnetic_order": "none"}, "notes_on_the_results": {"notes": ["The bands are r²SCAN's, corrected by a fit to HSE06's own levels at 79 k-points. Near the edges the fit misses a point that is left out of it by about 1 meV, on average.", "The bands have a gap of 2.65 eV, against a gap of 1.36 eV in r²SCAN with spin–orbit coupling.", "Within 0.3 eV of their bottom, the conduction bands have minima at the zone-boundary point k = (0.5, 0, 0.5) (2 valleys). Here k is in the reciprocal axes of the conventional cell. Valleys with a barrier of under 15 meV between them count as one.", "The values without an axis are for grains of all orientations side by side. It can conduct under 5% as well along b as it does at best, so the coefficient there is of little use.", "The highest power factor is sought among the dopings of 10¹⁷ to 10²¹ per cm³ that give the coefficient the carriers' own sign, and leave the Fermi level within 0.5 eV of the gap. At 900 K it is still rising at one of those limits.", "The remaining notes are on the crystal's structure and ground state.", "Its volume ends 9% smaller and its cell's a ends 10% shorter than in the measured structure from which it began, which is beyond the usual error.", "The crystal's strongest bonds, judged by their lengths, formed chains before its relaxation, and now form a three-dimensional network."]}, "run_times": {"this_property": ["r²SCAN single point, 2 runs (4 atoms): 6 s (192 k-points) and 8 s (720 k-points) on 4 vCPUs (AMD EPYC).", "r²SCAN single point with band energies, 3 runs (4 atoms, 192 k-points): from 5 s (bands at 45 k-points) to 10 s (bands at 229 k-points) on 4 vCPUs (AMD EPYC), summing to 22 s.", "r²SCAN+SOC single point with band energies, 3 runs (4 atoms, 192 k-points): from 7 s (bands at 12 k-points) to 14 s (bands at 120 k-points) on 4 vCPUs (AMD EPYC), summing to 30 s.", "r²SCAN+SOC single point with band energies (4 atoms, 192 k-points, bands at 285 k-points): 10 s on 16 vCPUs (AMD EPYC).", "Gaussian-process model of a hybrid's correction to the bands, 3 runs: 1 to 2 s each on 4 vCPUs (AMD EPYC), summing to 5 s.", "HSE06+SOC single point with band energies, 2 runs (4 atoms, 144 k-points, light settings): 21 s (bands at 28 k-points) and 24 s (bands at 20 k-points) on 16 vCPUs (AMD EPYC).", "BoltzTraP2, band interpolation and Boltzmann transport (4 atoms, 6 bands, 359 irreducible k-points): 7 s on 4 vCPUs (AMD EPYC).", "BoltzTraP2, band interpolation and search for valleys (4 atoms, 6 bands, 359 irreducible k-points): 4 s on 4 vCPUs (AMD EPYC).", "Together these used 20 vCPU-minutes."]}}